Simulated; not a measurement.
{"formula": "SrSnF6", "space_group": "R-3", "property": "spin–orbit splittings at the band edges", "method": {"name": "r²SCAN with spin–orbit coupling", "program": "dft", "known_error": "In our tests on 11 semiconductors with no atom heavier than tellurium, r²SCAN's split-off energies were typically 5% under the measured ones (in Carrier and Wei, arXiv:cond-mat/0403409), while its gaps are usually too narrow, and its spin splittings have had only one test against measurement (Sakano et al., arXiv:1205.3005)."}, "notes": ["The bands, and so the gap, were made self-consistent with spin–orbit coupling, with no atom moved.", "The crystal has an inversion, which with time reversal keeps every level twofold, so no band's spins are split.", "The remaining notes are on the crystal's structure and ground state.", "The gap of a halide in r²SCAN is typically 25 to 35% too narrow, by our tests."], "caution": "The crystal's structure or ground state is in some doubt; see the notes after the results.", "values": {"r²SCAN_gap_without_the_coupling_eV": 6.71, "r²SCAN_gap_with_the_coupling_eV": 6.7, "valence_top_at": "Γ", "conduction_bottom_at": "Γ", "valence_spin_splitting_meV": 0, "valence_spin_splitting_coefficient_α_eV_Å": 0, "conduction_spin_splitting_meV": 0, "conduction_spin_splitting_coefficient_α_eV_Å": 0}, "structure": {"cell": {"a": 6.03, "c": 15.206}, "sites": [["Sr", "3a", 0, 0, 0], ["Sn", "3b", 0, 0, 0.5], ["F", "18f", 0.0353, 0.4504, 0.2416]], "relaxed_in": "r²SCAN", "starting_structure": "a guess, made by putting other elements into another crystal's structure, and relaxing or resizing it with learned potentials"}, "ground_state": {"method": "r²SCAN", "program": "dft", "energy_above_hull_meV_per_atom": 16, "magnetic_order": "none"}, "notes_on_the_results": {"notes": ["Without the coupling, the valence edge at Γ has three levels within 66 meV. With it, the second pair of levels there lies 18 meV lower than the first, and the third 81 meV lower. The closest fit to one threefold level has a split-off energy of 32 meV. That doesn't count as a value, since unrelated levels can fit so small an energy by chance.", "Without the coupling, the conduction edge isn't a threefold level that lies clear of the other bands, so it gets no split-off energy.", "The remaining notes are on the crystal's structure and ground state.", "The crystal lies 16 meV per atom above another structure of this formula, one from our own calculations in space group P4_2/m."]}, "run_times": {"this_property": ["r²SCAN+SOC single point with band energies (8 atoms, 4×4×4 k-mesh, with a search for the band edges over many further k-points): 5 s on 16 vCPUs (AMD EPYC)."]}}